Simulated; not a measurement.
{"material": "amorphous SiO₂/largely crystalline HfO₂ with an oxide layer of 50% Mo and 50% Zr", "family": "dipole layers between amorphous silica and largely crystalline hafnia", "design": {"dopant": "Zr", "codopant": "Mo", "share": 50}, "added_cations_1e14_per_cm2": {"Mo": 3.63, "Zr": 3.63}, "method": "Learned potentials made this structure. NEP89 quenched the two films, and PET-MAD relaxed them, and then, with every mass set to 25 u, melted the middle of the stack at 5000 K, held it at 3200 K for 4.5 ps, cooled it to 1400 K in 9 ps and then to 100 K, and relaxed it. r²SCAN at 500 eV (PAW, Γ point, dipole correction) then relaxed it for up to 12 steps, towards 0.12 eV/Å. Atoms tagged 0 stayed where the potentials put them, and those tagged 2 moved as one body. The undoped stacks' and crystalline oxides' values were calculated beforehand in the DFT code, with the same PAW files. A threshold shift is the vacuum step of a blank, which is the same stack with a layer of HfO₂, less this stack's.", "check_against_measurements": "This method missed its check: for six elements, differences between mean shifts were 0.32 V off, where 0.25 was allowed and predicting no change gives 0.44. That supports a large change's direction, and not its size. The other quantities are unchecked. No measured shift was compared for Mo. No measured shift was compared for Zr.", "limits": "There is no silicon channel, gate metal or fixed charge, and the layer was put at the interface by hand. The potentials have no explicit long-range electrostatics. PET-MAD's energies favour large dipoles more than r²SCAN's do, so it probably exaggerates differences between layers. The slab's free faces can set its gap. The melt's height is fixed by an assumed volume for each oxide, which the added thickness mostly repeats.", "note": "This is one small glass. Its step scatters from glass to glass by 0.6 to 1.2 V, depending on the layer, so only the mean of many is a prediction. A state's shares are as the DFT code divides it among the atoms, and another division would give other shares.", "zero_of_the_shifts": "The blank only adds HfO₂ to HfO₂, which should shift nothing, yet its vacuum step lies 0.26 ± 0.05 V from that of the stack with no layer, for an unknown cause. So the zero of these shifts is unsure by about that much, and those from the blank were mostly more negative than the measured ones. This layer's mean shift is negative from the blank and positive from the stack with no layer, so the calculation doesn't show which way it moves a threshold.", "threshold_shift_of_all_cells_V": {"mean": -0.153, "standard_error": 0.071, "cells": 123, "mean_from_the_stack_with_no_layer": 0.115}, "r2SCAN": {"vacuum_step_hafnia_less_silica_eV": -0.887, "slab_gap_eV": 3.009, "highest_filled_state_shares": {"O": 0.96, "Si": 0.0, "Hf": 0.03, "Mo": 0.0, "Zr": 0.01}, "lowest_empty_state_shares": {"O": 0.41, "Si": 0.01, "Hf": 0.01, "Mo": 0.54, "Zr": 0.02}, "threshold_shift_V": -0.803, "largest_force_left_eV_per_angstrom": 0.117, "dopants": {"Mo": {"effective_coordination_number": 3.83, "oxygen_bond_angstrom": 1.762, "share_of_its_oxygens_on_Si": 0.12, "share_of_its_oxygens_on_Hf": 0.19}, "Zr": {"effective_coordination_number": 5.43, "oxygen_bond_angstrom": 2.079, "share_of_its_oxygens_on_Si": 0.0, "share_of_its_oxygens_on_Hf": 0.57}}, "Si_O_Si_bridges": 47, "oxygens_on_one_Si": 2, "O_O_bonds": 0}, "structure_from_the_learned_potentials": {"cell_angstrom": [10.5, 10.5, 30.0], "elements": "O O O O O O O O O Si O O Si Si O Si Si Si O O O O O O O Si O O O O O Si O O O O O O O O O O Si Si Si O Si O O O Si O O O Si Si O O Si Si Si O Si O Si Si O O Si O Si Si O Hf O O O O O O O Hf Hf O O O Hf Hf O Hf O O O Hf Hf O Hf O O O Hf O O O O O O Hf O O O O Hf O O Hf O Hf Hf O O O O Hf O Hf O O O O O Hf O Hf Hf O Hf Hf O Hf O Hf O O O O O O Mo O O Mo Mo Zr Mo O Zr O O O Zr O O O O O O Zr O O O O", "tags": "1001000100101011101011011101100011011110001100100000001011101111101100002221211212211121211222111111121212112122211111221221121112222212212221221111111111111111111111111111", "positions_angstrom": [[2.359, 2.632, 10.208], [7.977, 2.748, 6.88], [0.426, 9.484, 7.463], [2.596, 9.735, 12.342], [2.584, 2.646, 5.753], [4.185, 0.449, 6.214], [9.515, 9.741, 5.276], [1.625, 5.786, 9.877], [2.039, 4.202, 7.779], [7.746, 1.691, 8.076], [0.042, 9.819, 12.233], [6.371, 1.012, 7.619], [2.534, 1.189, 9.471], [0.568, 9.525, 5.836], [6.057, 3.924, 12.736], [5.287, 4.984, 9.716], [1.486, 5.904, 11.474], [9.56, 9.828, 8.25], [6.363, 10.054, 10.237], [1.297, 8.131, 5.339], [8.571, 6.204, 10.076], [4.024, 0.597, 9.716], [8.597, 4.931, 5.639], [8.544, 8.183, 11.834], [7.468, 1.992, 9.662], [2.244, 2.9, 11.824], [0.085, 3.268, 6.251], [7.943, 5.76, 12.51], [5.658, 5.916, 11.073], [8.351, 9.051, 7.495], [9.152, 0.88, 8.08], [5.559, 10.349, 6.872], [3.699, 2.721, 12.521], [10.499, 6.393, 11.832], [2.138, 6.81, 7.514], [1.475, 0.218, 10.22], [9.587, 9.377, 9.787], [5.964, 1.554, 11.814], [1.726, 4.413, 12.094], [9.245, 4.48, 8.223], [2.243, 1.184, 7.905], [7.773, 6.522, 7.59], [8.93, 6.637, 11.584], [3.427, 8.394, 11.968], [9.147, 3.828, 6.714], [1.614, 5.299, 5.456], [5.146, 2.926, 11.854], [8.038, 7.598, 5.253], [1.598, 0.23, 5.503], [6.657, 4.666, 8.85], [1.607, 3.85, 6.261], [4.051, 5.562, 8.773], [10.165, 6.702, 6.619], [6.602, 9.758, 5.732], [7.034, 0.91, 10.809], [1.216, 6.734, 6.179], [9.735, 3.958, 18.97], [4.521, 8.42, 13.189], [4.901, 9.726, 9.641], [2.69, 1.112, 6.336], [6.358, 5.497, 12.518], [2.569, 7.014, 11.993], [9.218, 9.563, 11.357], [4.152, 8.576, 10.518], [1.355, 0.137, 11.848], [8.066, 5.465, 8.77], [4.9, 3.556, 10.374], [8.329, 0.386, 11.598], [8.619, 6.443, 6.217], [5.19, 9.317, 8.104], [2.451, 5.576, 8.527], [8.099, 9.102, 5.883], [5.561, 3.938, 22.93], [4.091, 7.438, 24.317], [2.796, 2.191, 24.692], [6.91, 5.651, 21.058], [5.238, 9.188, 24.742], [9.766, 7.352, 19.086], [6.967, 2.3, 21.038], [8.091, 3.939, 22.74], [4.511, 3.878, 18.877], [6.678, 5.688, 23.22], [1.427, 2.191, 23.217], [1.729, 2.189, 21.07], [0.307, 5.654, 17.236], [9.409, 9.457, 20.389], [1.428, 9.19, 23.215], [0.378, 5.666, 19.398], [10.489, 2.188, 24.744], [2.944, 0.319, 20.615], [4.261, 5.638, 20.737], [2.796, 9.193, 24.689], [2.794, 5.694, 24.691], [4.091, 0.438, 24.32], [8.302, 3.948, 20.645], [4.172, 2.002, 20.578], [3.221, 3.846, 20.639], [8.898, 9.498, 14.763], [3.767, 1.895, 17.249], [5.863, 6.015, 17.076], [5.638, 9.117, 19.613], [2.841, 7.44, 22.732], [1.648, 9.084, 20.957], [5.236, 5.687, 24.742], [0.868, 0.301, 15.394], [8.045, 5.691, 24.696], [9.454, 5.686, 20.874], [5.204, 1.811, 18.742], [0.311, 3.94, 22.93], [6.985, 9.182, 21.145], [0.312, 7.44, 22.929], [10.489, 9.19, 24.742], [9.342, 7.439, 24.322], [10.222, 5.851, 14.494], [9.034, 1.502, 18.727], [5.783, 5.661, 19.294], [7.237, 4.279, 18.902], [0.472, 8.992, 19.091], [4.09, 3.937, 24.32], [8.091, 0.44, 22.738], [9.557, 2.243, 20.996], [8.047, 2.191, 24.697], [8.092, 7.438, 22.738], [0.402, 2.291, 19.427], [1.697, 5.686, 21.074], [6.678, 2.19, 23.222], [4.207, 9.121, 21.026], [8.894, 1.657, 15.916], [4.107, 10.479, 18.867], [2.841, 0.44, 22.734], [5.563, 0.44, 22.93], [9.344, 0.438, 24.321], [0.312, 0.44, 22.926], [1.426, 5.691, 23.216], [3.071, 7.346, 20.669], [5.238, 2.188, 24.747], [6.679, 9.189, 23.22], [8.2, 0.666, 20.538], [5.565, 7.438, 22.929], [9.341, 3.939, 24.324], [8.047, 9.192, 24.695], [8.375, 7.528, 20.601], [2.838, 3.94, 22.736], [10.488, 5.69, 24.745], [3.439, 0.055, 15.211], [6.538, 2.219, 17.358], [7.555, 4.294, 15.787], [6.903, 7.485, 19.222], [9.661, 0.022, 15.868], [1.832, 3.949, 19.145], [1.908, 9.14, 17.456], [6.004, 5.089, 15.602], [4.72, 9.447, 14.756], [8.272, 2.927, 17.428], [1.0, 5.757, 15.589], [2.082, 7.206, 15.422], [3.152, 7.557, 17.262], [6.133, 10.338, 14.637], [1.889, 4.19, 15.374], [1.178, 2.292, 17.351], [2.211, 0.574, 16.98], [4.703, 3.964, 15.712], [6.627, 0.331, 19.216], [5.86, 6.085, 13.991], [1.415, 0.467, 19.148], [1.352, 1.668, 12.413], [3.088, 5.641, 17.315], [2.814, 3.695, 17.2], [9.81, 9.709, 17.471], [1.793, 7.275, 19.058], [4.79, 8.389, 16.21], [4.398, 7.508, 18.972]]}, "structure_after_r2SCAN": {"cell_angstrom": [10.5, 10.5, 30.0], "elements": "O O O O O O O O O Si O O Si Si O Si Si Si O O O O O O O Si O O O O O Si O O O O O O O O O O Si Si Si O Si O O O Si O O O Si Si O O Si Si Si O Si O Si Si O O Si O Si Si O Hf O O O O O O O Hf Hf O O O Hf Hf O Hf O O O Hf Hf O Hf O O O Hf O O O O O O Hf O O O O Hf O O Hf O Hf Hf O O O O Hf O Hf O O O O O Hf O Hf Hf O Hf Hf O Hf O Hf O O O O O O Mo O O Mo Mo Zr Mo O Zr O O O Zr O O O O O O Zr O O O O", "tags": "1001000100101011101011011101100011011110001100100000001011101111101100002221211212211121211222111111121212112122211111221221121112222212212221221111111111111111111111111111", "positions_angstrom": [[2.354, 2.623, 10.215], [7.977, 2.748, 6.88], [0.426, 9.484, 7.463], [2.606, 9.694, 12.313], [2.584, 2.646, 5.753], [4.185, 0.449, 6.214], [9.515, 9.741, 5.276], [1.604, 5.758, 9.862], [2.039, 4.202, 7.779], [7.746, 1.691, 8.076], [0.047, 9.805, 12.22], [6.371, 1.012, 7.619], [2.533, 1.185, 9.473], [0.568, 9.525, 5.836], [6.09, 3.902, 12.697], [5.285, 4.978, 9.709], [1.468, 5.888, 11.456], [9.56, 9.828, 8.25], [6.355, 10.039, 10.244], [1.297, 8.131, 5.339], [8.568, 6.208, 10.068], [4.027, 0.599, 9.713], [8.597, 4.931, 5.639], [8.524, 8.189, 11.812], [7.462, 1.982, 9.663], [2.236, 2.889, 11.83], [0.085, 3.268, 6.251], [7.938, 5.769, 12.496], [5.648, 5.907, 11.063], [8.351, 9.051, 7.495], [9.152, 0.88, 8.08], [5.559, 10.349, 6.872], [3.701, 2.745, 12.514], [10.495, 6.421, 11.8], [2.138, 6.81, 7.514], [1.475, 0.211, 10.214], [9.587, 9.377, 9.784], [5.945, 1.531, 11.808], [1.699, 4.4, 12.085], [9.245, 4.48, 8.223], [2.243, 1.184, 7.905], [7.773, 6.522, 7.59], [8.922, 6.647, 11.574], [3.428, 8.359, 11.916], [9.147, 3.828, 6.714], [1.614, 5.299, 5.456], [5.145, 2.914, 11.836], [8.038, 7.598, 5.253], [1.598, 0.23, 5.503], [6.657, 4.666, 8.85], [1.607, 3.85, 6.261], [4.051, 5.562, 8.773], [10.165, 6.702, 6.619], [6.602, 9.758, 5.732], [7.028, 0.897, 10.81], [1.216, 6.734, 6.179], [9.7, 3.681, 18.788], [4.573, 8.341, 13.081], [4.895, 9.725, 9.635], [2.69, 1.112, 6.336], [6.358, 5.487, 12.498], [2.572, 6.982, 11.953], [9.216, 9.564, 11.354], [4.128, 8.555, 10.459], [1.367, 0.113, 11.842], [8.066, 5.465, 8.77], [4.901, 3.546, 10.357], [8.328, 0.387, 11.6], [8.619, 6.443, 6.217], [5.19, 9.317, 8.104], [2.451, 5.576, 8.527], [8.099, 9.102, 5.883], [5.514, 3.66, 22.748], [4.044, 7.161, 24.136], [2.749, 1.914, 24.511], [6.868, 5.371, 20.886], [5.191, 8.91, 24.561], [9.729, 7.086, 18.916], [6.913, 2.026, 20.838], [8.044, 3.662, 22.558], [4.478, 3.614, 18.723], [6.631, 5.41, 23.039], [1.38, 1.914, 23.036], [1.683, 1.922, 20.889], [0.254, 5.386, 17.058], [9.369, 9.191, 20.203], [1.381, 8.912, 23.034], [0.332, 5.392, 19.221], [10.442, 1.91, 24.562], [2.908, 0.047, 20.44], [4.214, 5.367, 20.579], [2.75, 8.915, 24.508], [2.748, 5.417, 24.51], [4.044, 0.16, 24.138], [8.264, 3.67, 20.468], [4.124, 1.726, 20.407], [3.178, 3.576, 20.469], [8.935, 9.253, 14.577], [3.768, 1.65, 17.109], [5.828, 5.755, 16.958], [5.596, 8.838, 19.429], [2.794, 7.162, 22.551], [1.607, 8.805, 20.772], [5.189, 5.41, 24.561], [0.9, 0.011, 15.25], [7.998, 5.413, 24.515], [9.41, 5.409, 20.69], [5.197, 1.549, 18.595], [0.264, 3.663, 22.749], [6.942, 8.904, 20.96], [0.265, 7.163, 22.748], [10.442, 8.912, 24.561], [9.295, 7.162, 24.141], [10.233, 5.532, 14.314], [8.988, 1.231, 18.546], [5.74, 5.378, 19.143], [7.192, 3.991, 18.734], [0.433, 8.716, 18.912], [4.043, 3.66, 24.139], [8.044, 0.162, 22.557], [9.515, 1.963, 20.817], [8.0, 1.914, 24.516], [8.046, 7.161, 22.557], [0.366, 2.014, 19.248], [1.651, 5.413, 20.894], [6.632, 1.912, 23.041], [4.168, 8.854, 20.844], [8.926, 1.416, 15.73], [4.066, 10.216, 18.682], [2.794, 0.163, 22.552], [5.516, 0.162, 22.749], [9.297, 0.161, 24.14], [0.265, 0.162, 22.745], [1.379, 5.414, 23.035], [3.024, 7.073, 20.494], [5.191, 1.911, 24.566], [6.632, 8.912, 23.038], [8.159, 0.388, 20.352], [5.518, 7.161, 22.748], [9.294, 3.662, 24.143], [8.0, 8.915, 24.514], [8.33, 7.256, 20.42], [2.792, 3.662, 22.555], [10.441, 5.412, 24.564], [3.524, -0.127, 15.107], [6.509, 1.947, 17.174], [7.536, 4.058, 15.629], [6.866, 7.206, 19.05], [9.679, -0.225, 15.696], [1.795, 3.683, 18.97], [1.893, 8.872, 17.3], [5.984, 4.861, 15.471], [4.802, 9.246, 14.712], [8.234, 2.665, 17.239], [0.993, 5.465, 15.432], [2.043, 6.94, 15.263], [3.113, 7.283, 17.1], [6.252, 10.09, 14.695], [1.875, 3.897, 15.214], [1.172, 2.006, 17.184], [2.234, 0.306, 16.846], [4.68, 3.741, 15.556], [6.587, 0.047, 19.036], [5.825, 6.025, 13.967], [1.378, 0.192, 18.98], [1.373, 1.638, 12.425], [3.038, 5.37, 17.142], [2.795, 3.425, 17.043], [9.789, 9.448, 17.29], [1.754, 6.995, 18.873], [4.786, 8.131, 16.119], [4.353, 7.224, 18.813]]}, "run_times": ["melt and quench of 2 cells with the learned potential PET-MAD, 64 runs (172 atoms): 2,144 to 6,633 s each on 4 vCPUs (AMD EPYC, Intel Xeon).", "r²SCAN relaxation, 127 runs (172 atoms): 118 to 975 s each on 16 vCPUs (AMD EPYC, Intel Xeon).", "HSE06 single point, 4 runs (172 atoms): 532 to 841 s each on 16 vCPUs (AMD EPYC)."]}